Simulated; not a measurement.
{"formula": "Sr2RhF7", "space_group": "P2_1/c", "property": "spin–orbit splittings at the band edges", "method": {"name": "r²SCAN with spin–orbit coupling", "program": "dft", "known_error": "In our tests on 11 semiconductors with no atom heavier than tellurium, r²SCAN's split-off energies were typically 5% under the measured ones (in Carrier and Wei, arXiv:cond-mat/0403409), while its gaps are usually too narrow, and its spin splittings have had only one test against measurement (Sakano et al., arXiv:1205.3005)."}, "notes": ["The bands, and so the gap, were made self-consistent with spin–orbit coupling, with no atom moved.", "The crystal has an inversion, which with time reversal keeps every level twofold, so no band's spins are split.", "Coordinates of k are in the reciprocal axes of the conventional cell.", "The remaining notes are on the crystal's structure and ground state.", "In our tests on compounds of Rh, Ir, Pd, Pt or Au with oxygen or a halogen, the gap in r²SCAN was typically 30 to 50% narrower than HSE06's, which may itself be too wide."], "values": {"r²SCAN_gap_without_the_coupling_eV": 2.62, "r²SCAN_gap_with_the_coupling_eV": 2.54, "valence_top_at": "zone-boundary point k = (0.5, 0, 0)", "conduction_bottom_at": "zone-boundary point k = (0.5, 0, 0)", "valence_spin_splitting_meV": 0, "valence_spin_splitting_coefficient_α_eV_Å": 0, "conduction_spin_splitting_meV": 0, "conduction_spin_splitting_coefficient_α_eV_Å": 0}, "structure": {"cell": {"a": 5.513, "b": 11.676, "c": 8.63, "beta": 90.76}, "sites": [["Sr", "4e", 0.2259, 0.0595, 0.1542], ["Sr", "4e", 0.2328, 0.7078, 0.054], ["Rh", "4e", 0.3121, 0.1327, 0.6796], ["F", "4e", 0.0128, 0.227, 0.7132], ["F", "4e", 0.1043, 0.6054, 0.5114], ["F", "4e", 0.1334, 0.5149, 0.1762], ["F", "4e", 0.2367, 0.1642, 0.4585], ["F", "4e", 0.3851, 0.5543, 0.8734], ["F", "4e", 0.4189, 0.1017, 0.8966], ["F", "4e", 0.4864, 0.7243, 0.313]], "relaxed_in": "r²SCAN", "starting_structure": "a calculated one from the Materials Project"}, "ground_state": {"method": "r²SCAN", "program": "dft", "energy_above_hull_meV_per_atom": 0, "magnetic_order": "none"}, "notes_on_the_results": {"notes": ["Without the coupling, neither edge is a threefold level that lies clear of the other bands, so no split-off energy is given."]}, "run_times": {"this_property": ["r²SCAN+SOC single point with band energies (40 atoms, 16 k-points, with a search for the band edges over many further k-points): 52 s on 16 vCPUs (AMD EPYC)."]}}